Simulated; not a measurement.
{"formula": "PbF2", "space_group": "Fm-3m", "property": "the electronic and static permittivities, Born charges and optical vibrations at Γ", "method": {"name": "the dielectric response, starting from the crystal as relaxed in PBE+D3", "program": "our DFT code", "run_in": "PBE+D3", "as_run": ["Our DFT code calculated the response to a field and the vibrations at Γ by perturbation theory in PBE+D3, for the relaxed crystal."], "by_quantity": ["birefringence: PBE+D3, of the electrons alone, at long wavelengths; in size", "refractive index: PBE+D3, of the electrons alone, at long wavelengths"], "in_general": "Perturbation theory gives the electronic permittivity and, except in most magnets, the Born charges. Where it can't take the ground state's functional, another stands in. Harmonic vibrations give the ions' part. Against measurements, r²SCAN's electronic permittivity was typically 5% off (HSE06's 2%), at worst 31% high or 66% low, and the top frequency 3%. Across 120 crystals, r²SCAN's static permittivity was typically 4% off below 20, and 21% above. Our DFT code gives the electrons' response and force constants. A repeat uses VASP. Our own scripts take slopes where runs give only forces or Berry phases, impose symmetry and sum rules, find the modes, and apply Gonze and Lee's formulas."}, "notes": ["Our DFT code calculated the response to a field and the vibrations at Γ by perturbation theory in PBE+D3, for the relaxed crystal."], "structure": {"cell": {"a": 5.963}, "sites": [["Pb", "4a", 0, 0, 0], ["F", "8c", 0.25, 0.25, 0.25]], "relaxed_in": "PBE+D3", "starting_structure": "a measured one from the Crystallography Open Database"}, "values": {"electronic_permittivity": 3.31, "static_permittivity": 29.6, "refractive_index": 1.819, "birefringence": 0, "lowest_optical_vibration_at_Γ_in_cm⁻¹": 106, "highest_vibration_at_Γ_without_the_longitudinal_shift_in_cm⁻¹": 245, "highest_vibration_at_Γ_with_the_longitudinal_shift_in_cm⁻¹": 316}, "notes_on_the_results": {"notes": ["Electronic permittivity ε∞, with the ions held: 3.31. Well below the gap and above the vibrations, the mean gives a refractive index of 1.819.", "Born charges in e, as means over directions: Pb +3.18, F −1.59.", "Static permittivity, with the ions free and the cell held: 29.6. The ions' part comes from the vibration at 106 cm⁻¹, whose kinetic energy is 85% F and 15% Pb.", "Optical vibrations at Γ, without the longitudinal shift, in cm⁻¹: 106* (×3), 245 (×3). Those marked * are infrared-active. The lowest one's kinetic energy is 85% F and 15% Pb, and the highest one's 100% F. With the field that a long polar wave brings, the highest frequency in any direction is 316 cm⁻¹, and that vibration's kinetic energy is 85% F and 15% Pb."]}, "run_times": {"this_calculation": ["Our DFT code, PBE+D3 DFPT Γ-point phonons, permittivity and Born charges with their ground state (3 atoms, 6×6×6 k-mesh): 7 s on 4 vCPUs (Intel Xeon)."]}}